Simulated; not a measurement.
{"formula": "La2CoRh", "space_group": "Amm2", "property": "Bader charges", "method": {"name": "r²SCAN, with Bader's analysis of the density", "program": "our DFT code", "known_error": "In our tests on over 100 crystals, our DFT code's and VASP's mean charges of an element differed by 0.01 e in the median, and by about 0.3 e at most, in perchlorates, where our DFT code's match a calculation with all the electrons."}, "notes": ["A Bader charge is not an oxidation state: in a salt it's usually smaller, and in an alloy it also counts how the atoms share the space.", "Our own script averages the atoms' charges, and gives any maximum of the density on a bond between two like atoms of a non-metal or metalloid to those atoms.", "Electrons between the atoms, as in an electride, count as an atom's unless the density has a maximum there.", "The remaining notes are on the crystal's structure and ground state.", "r²SCAN puts the magnetic metals Cr, Fe and Co too low in energy beside many of their compounds, so one that has been made can seem unstable, most of all where that element is among its competing phases.", "r²SCAN can give a metal moments that are too large, or that the real one lacks, and can choose the wrong order."], "structure": {"cell": {"a": 4.048, "b": 4.042, "c": 11.799}, "sites": [["La", "2a", 0, 0, 0], ["La", "2b", 0.5, 0, 0.2733], ["Co", "2a", 0, 0, 0.7018], ["Rh", "2b", 0.5, 0, 0.5569]], "relaxed_in": "r²SCAN", "starting_structure": "a calculated one from the Alexandria database"}, "values": {"mean_charges_e": {"La": 1.19, "Co": -0.9, "Rh": -1.47}, "mean_basin_volumes_Å3": {"La": 24.2, "Co": 21.9, "Rh": 26.2}}, "ground_state": {"method": "r²SCAN", "program": "our DFT code", "energy_above_hull_meV_per_atom": 133, "magnetic_order": "antiferromagnetic"}, "run_times": {"this_property": ["Our DFT code, r²SCAN single point with Bader charges (8 atoms, 1,152 k-points, spin-polarised): 78 s on 16 vCPUs (AMD EPYC)."]}}